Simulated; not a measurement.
{"material": "TiCuGe", "space_group": "Pnma (62)", "method": "Plane-wave PAW DFT in our DFT code, on a perfect, fully ordered crystal, which may really be disordered, or stable only at another pressure or temperature. The main method, r²SCAN, relaxed it at 0 K within its space group, and searched its primitive cell for a lower electronic or magnetic state. Its Fermi surface is in r²SCAN, PBEsol, LAK (the meta-GGA of Lebeda, Aschebrock and Kümmel), HSE06 and r²SCAN with spin–orbit coupling, all from that structure and any moments, with no further search. Spin–orbit coupling is left out unless it's named. The interpolated bands were cut into sheets at a row of energies, for a thermal mean at 295 K, and Chambers's formula was summed over the electrons' semiclassical orbits on them, without magnetic breakdown. Except in any section on phonons, the scattering isn't calculated. Every state is assumed to have either the same mean free path λ or the same relaxation time, whose size then cancels from the weak-field Hall coefficient. In r²SCAN with spin–orbit coupling the sheets are the program's coarser ones, since the run with the usual ones failed. The Hall tensors for assumed scattering in r²SCAN with spin–orbit coupling, at 295 K, and any bands' parts of them, come instead from further runs, in which our own code summed the weak-field limit of Chambers's formula over the sheets' triangles, with no orbits. Those sheets were cut at the usual accuracy, though in r²SCAN with spin–orbit coupling without the program's optional refinement.", "definitions": "The Hall tensor R is that of E = (R B) × J, and is negative for electrons. Its mean is a third of its trace. The Hall density is 1/|eR|, from that mean, and counts the carriers only for a single round pocket. ρλ is the resistivity times an equal path, and its mean is that of the mean conductivity. The Hall mobility is the size of the mean R over the mean resistivity, so in an anisotropic metal it mixes directions. It's left out where the anisotropy is extreme, or puts it above the mobility for every choice of axes. The ballistic conductance is per area of the named plane. x lies along a, y in the plane of a and b, and z at right angles to both.", "tests": "Our tests, as shares of a Hall tensor's largest component (or of 0.5e-10 m³/C, if that is more), for assumed scattering: in the main method, finer meshes and sheets moved about 4,000 metals' tensors at 0 K by a median 0.3%, about one in 100 by over 10%, and the worst by 56%. Our own sum over the triangles stands in for the orbits where the usual sheets failed, where ρλ differs over tenfold between directions, or where the tensors at 0 and 295 K lie very far apart. In PBEsol, VASP with BoltzTraP2 repeated 131 cells of up to 8 atoms within a median 2.5% for equal paths and 5% for equal times, though a tenth were over about 20% off, and the worst 73%. The finer settings moved the mean transverse magnetoresistance at 100 T nm by a median 0.3% of itself and up to 20%, where it's over 0.001%. HSE06's k-mesh is twice as coarse as the others', and neither it nor the phonons' meshes were tested.", "lab_check": "Our Hall coefficients missed their lab check, which was fixed beforehand for equal paths. In 15 nonmagnetic compounds at room temperature, two of them silicides and none an aluminide, the main method's differed from the measured ones by a median 59%, with one sign wrong, and 5 of 14 elements' signs were wrong too. For equal times the compounds' differed by 57%, with no sign wrong. With the phonons' own scattering they differed by 39%, with no sign wrong, in the 14 that gave a value. Most of the measurements are of films or were read off figures, and three doubtful ones were left out. Other studies of three of our worst misses, which we looked for only afterwards, differ from those used by up to tenfold and lie nearer to ours, so these figures may overstate our errors up to twofold.", "series": ["Crystals in Pnma with 4 Cu, 4 Ge and 4 X in the primitive cell: Hall coefficients", "Crystals in Pnma with 4 Ge, 4 Ti and 4 X in the primitive cell: Hall coefficients"], "doubts": ["Some of these results are doubtful; see the notes after them."], "with_the_phonons'_scattering": "Its phonons weren't calculated, so its stability is unchecked too.", "Hall_coefficient_at_295_K_for_assumed_scattering_1e-10_m3_C": {"r²SCAN": {"equal_mean_free_paths": {"field along a": 0.711, "field along b": 4.51, "field along c": 1.43, "mean": 2.22}, "equal_relaxation_times": {"field along a": 0.215, "field along b": 5.57, "field along c": 4.57, "mean": 3.45}}, "PBEsol": {"equal_mean_free_paths": {"field along a": 1.2, "field along b": 4.82, "field along c": 1.19, "mean": 2.4}, "equal_relaxation_times": {"field along a": 0.406, "field along b": 5.92, "field along c": 4.42, "mean": 3.58}}, "LAK": {"equal_mean_free_paths": {"field along a": 1.2, "field along b": 4.64, "field along c": 1.42, "mean": 2.42}, "equal_relaxation_times": {"field along a": 0.869, "field along b": 5.52, "field along c": 4.32, "mean": 3.57}}, "HSE06": {"equal_mean_free_paths": {"field along a": 0.028, "field along b": 5.07, "field along c": 2.37, "mean": 2.49}, "equal_relaxation_times": {"field along a": 0.086, "field along b": 5.54, "field along c": 4.97, "mean": 3.53}}, "r²SCAN with spin–orbit coupling": {"equal_mean_free_paths": {"field along a": 0.646, "field along b": 4.56, "field along c": 1.44, "mean": 2.21}, "equal_relaxation_times": {"field along a": 0.238, "field along b": 5.64, "field along c": 4.57, "mean": 3.48}}}, "its_mean_for_equal_paths": {"sign": "All 5 methods with a value have it positive, though they share that assumption.", "range_across_methods_1e-10_m3_C": 0.28, "as_percent_of_their_mean_size": 12.0}, "from_that_mean": {"r²SCAN": {"sign": "as of holes", "Hall_density_1e22_per_cm3": 2.81, "Hall_density_per_atom": 0.404, "Hall_mobility_for_each_nm_of_path_cm2_V_s": 1.14}, "PBEsol": {"sign": "as of holes", "Hall_density_1e22_per_cm3": 2.6, "Hall_density_per_atom": 0.373, "Hall_mobility_for_each_nm_of_path_cm2_V_s": 1.24}, "LAK": {"sign": "as of holes", "Hall_density_1e22_per_cm3": 2.58, "Hall_density_per_atom": 0.37, "Hall_mobility_for_each_nm_of_path_cm2_V_s": 1.24}, "HSE06": {"sign": "as of holes", "Hall_density_1e22_per_cm3": 2.51, "Hall_density_per_atom": 0.36, "Hall_mobility_for_each_nm_of_path_cm2_V_s": 1.24}, "r²SCAN with spin–orbit coupling": {"sign": "as of holes", "Hall_density_1e22_per_cm3": 2.82, "Hall_density_per_atom": 0.405, "Hall_mobility_for_each_nm_of_path_cm2_V_s": 1.13}}, "by_band_in_r²SCAN_for_equal_paths": {"about": "The bands near the Fermi level, upwards in energy, but for those with next to no part. Two that a screw axis sticks together on a face of the zone count as one.", "bands": [{"percent_of_the_conductivity": 53.3, "part_of_the_mean_Hall_coefficient_1e-10_m3_C": 5.07}, {"percent_of_the_conductivity": 46.7, "part_of_the_mean_Hall_coefficient_1e-10_m3_C": -2.85}]}, "magnetoresistance": {"about": "The rise of the resistivity in a field, in % and to no finer than 0.001, for equal paths. It depends only on the field times the path. A mean is over fields and currents along x, y and z. These values have no lab check.", "transverse_mean": {"r²SCAN": {"100 T nm": 1.8, "1000 T nm": 47.0}, "PBEsol": {"100 T nm": 1.8, "1000 T nm": 46.0}, "LAK": {"100 T nm": 1.7, "1000 T nm": 46.0}, "HSE06": {"100 T nm": 1.7, "1000 T nm": 48.0}, "r²SCAN with spin–orbit coupling": {"100 T nm": 2.4, "1000 T nm": 57.0}}, "longitudinal_mean": {"r²SCAN": {"100 T nm": 1.1, "1000 T nm": 27.0}, "PBEsol": {"100 T nm": 1.1, "1000 T nm": 26.0}, "LAK": {"100 T nm": 1.1, "1000 T nm": 27.0}, "HSE06": {"100 T nm": 1.1, "1000 T nm": 29.0}, "r²SCAN with spin–orbit coupling": {"100 T nm": 1.1, "1000 T nm": 23.0}}, "in_r²SCAN_at_100_T_nm": {"field along x": {"current along x": 0.52, "current along y": 1.6, "current along z": 1.5}, "field along y": {"current along x": 1.1, "current along y": 1.6, "current along z": 1.9}, "field along z": {"current along x": 1.5, "current along y": 2.9, "current along z": 1.3}}}, "Fermi_surface": {"r²SCAN": {"rho_lambda_1e-16_ohm_m2": {"along a": 13.6, "along b": 25.6, "along c": 24.4, "mean": 19.5}, "mean_speed_1e5_m_s": 2.53, "ballistic_conductance_1e15_S_m2": {"(001)": 0.323, "(100)": 0.474, "(010)": 0.334, "(110)": 0.365, "(101)": 0.439, "(011)": 0.331, "(111)": 0.363}}, "PBEsol": {"rho_lambda_1e-16_ohm_m2": {"along a": 13.0, "along b": 27.6, "along c": 24.3, "mean": 19.4}, "mean_speed_1e5_m_s": 2.31, "ballistic_conductance_1e15_S_m2": {"(001)": 0.322, "(100)": 0.49, "(010)": 0.317, "(110)": 0.363, "(101)": 0.448, "(011)": 0.32, "(111)": 0.362}}, "LAK": {"rho_lambda_1e-16_ohm_m2": {"along a": 13.7, "along b": 24.6, "along c": 24.6, "mean": 19.5}, "mean_speed_1e5_m_s": 2.66, "ballistic_conductance_1e15_S_m2": {"(001)": 0.322, "(100)": 0.47, "(010)": 0.343, "(110)": 0.369, "(101)": 0.437, "(011)": 0.339, "(111)": 0.366}}, "HSE06": {"rho_lambda_1e-16_ohm_m2": {"along a": 15.0, "along b": 23.3, "along c": 25.3, "mean": 20.1}, "mean_speed_1e5_m_s": 3.54, "ballistic_conductance_1e15_S_m2": {"(001)": 0.317, "(100)": 0.438, "(010)": 0.35, "(110)": 0.366, "(101)": 0.413, "(011)": 0.341, "(111)": 0.36}}, "r²SCAN with spin–orbit coupling": {"rho_lambda_1e-16_ohm_m2": {"along a": 13.6, "along b": 25.6, "along c": 24.5, "mean": 19.5}, "mean_speed_1e5_m_s": 2.52, "ballistic_conductance_1e15_S_m2": {"(001)": 0.321, "(100)": 0.472, "(010)": 0.332, "(110)": 0.366, "(101)": 0.438, "(011)": 0.331, "(111)": 0.363}}}, "at_0_K": {"Hall_coefficient_1e-10_m3_C": {"r²SCAN": {"equal_mean_free_paths": {"field along a": 0.323, "field along b": 4.9, "field along c": 1.4, "mean": 2.21}, "equal_relaxation_times": {"field along a": 0.077, "field along b": 6.0, "field along c": 4.58, "mean": 3.55}}}, "largest_change_of_a_component_with_finer_meshes_and_sheets_in_r²SCAN": {"equal_mean_free_paths": {"1e-10_m3_C": 0.01, "percent_of_the_largest_component": 0.2}, "equal_relaxation_times": {"1e-10_m3_C": 0.008, "percent_of_the_largest_component": 0.1}}}, "copper_calculated_likewise": {"Hall_coefficient_at_295_K_1e-10_m3_C": {"with_the_phonons'_scattering": {"r²SCAN": -0.399, "PBEsol": -0.389, "RPBE": -0.477}, "equal_mean_free_paths": {"r²SCAN": -0.357, "PBEsol": -0.358, "LAK": -0.35, "HSE06": -0.375}, "equal_relaxation_times": {"r²SCAN": -0.452, "PBEsol": -0.453, "LAK": -0.444, "HSE06": -0.472}}, "transverse_magnetoresistance_at_100_T_nm_percent": {"r²SCAN": 0.027, "PBEsol": 0.027, "LAK": 0.027, "HSE06": 0.028}}, "structure_in_r²SCAN": {"conventional_cell": {"lengths_A": [6.265, 3.7962, 7.2481], "angles_deg": [90.0, 90.0, 90.0]}, "primitive_vectors_A": [[6.265, 0.0, 0.0], [0.0, 3.7962, 0.0], [0.0, 0.0, 7.2481]], "fractional_sites": [["Ti", 0.0213, 0.25, 0.1845], ["Ti", 0.4787, 0.75, 0.6845], ["Ti", 0.9787, 0.75, 0.8155], ["Ti", 0.5213, 0.25, 0.3155], ["Cu", 0.1523, 0.25, 0.567], ["Cu", 0.3477, 0.75, 0.067], ["Cu", 0.8477, 0.75, 0.433], ["Cu", 0.6523, 0.25, 0.933], ["Ge", 0.2632, 0.25, 0.8829], ["Ge", 0.2368, 0.75, 0.3829], ["Ge", 0.7368, 0.75, 0.1171], ["Ge", 0.7632, 0.25, 0.6171]]}, "notes_on_the_results": {"doubts": ["In HSE06 the program warned of a possible lower state, with a gap or unpaired spins, though true metals can get that warning too. None was searched for."]}, "run_times": ["r²SCAN relaxation of the crystal, with a search for lower electronic states, in our DFT code (12 atoms): 142 s on 32 vCPUs (AMD EPYC).", "r²SCAN Fermi sheets at 295 K, with their orbits in a magnetic field, in our DFT code (12 atoms): 183 s on 16 vCPUs (AMD EPYC).", "r²SCAN Fermi sheets at 0 K, with their orbits in a magnetic field, in our DFT code, 2 runs (12 atoms): 38 to 133 s each on 16 vCPUs (Intel Xeon).", "PBEsol Fermi sheets at 295 K, with their orbits in a magnetic field, in our DFT code (12 atoms): 149 s on 16 vCPUs (AMD EPYC).", "LAK Fermi sheets at 295 K, with their orbits in a magnetic field, in our DFT code (12 atoms): 205 s on 16 vCPUs (Intel Xeon).", "HSE06 Fermi sheets at 295 K, with their orbits in a magnetic field, in our DFT code (12 atoms): 353 s on 16 vCPUs (AMD EPYC 9755).", "r²SCAN with spin–orbit coupling Fermi sheets at 295 K, with their orbits in a magnetic field, in our DFT code, in which at least one calculation stopped for want of memory: 275 s on 16 vCPUs (AMD EPYC).", "r²SCAN with spin–orbit coupling Fermi sheets at 295 K, with their orbits in a magnetic field, in our DFT code (12 atoms): 80 s on 16 vCPUs (AMD EPYC).", "r²SCAN with spin–orbit coupling Fermi sheets at 295 K, for the sum over their triangles, in our DFT code (12 atoms): 127 s on 16 vCPUs (AMD EPYC)."]}